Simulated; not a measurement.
{"formula": "Dy5CoSb2", "space_group": "Pnma", "property": "a calculation that gave no result", "of": {"calculation": "a calculation of field gradients", "settings": {"element": "Sb", "spin_orbit": false}}, "method": {"name": "a calculation of field gradients, for the crystal as relaxed in r²SCAN+rVV10", "program": "our DFT code"}, "notes": ["The remaining notes are on the crystal's structure and ground state.", "Dy is calculated as trivalent, with its 4f electrons held in the core, so their moment and levels are left out. Its PAW file is pslibrary's, regenerated with an added f projector that was set by agreement with VASP.", "r²SCAN+rVV10 can give a metal moments that are too large, or that the real one lacks, and can choose the wrong order."], "caution": "The crystal's structure or ground state is in some doubt; see the notes after the results.", "structure": {"cell": {"a": 12.067, "b": 8.692, "c": 7.832}, "sites": [["Dy", "4c", 0.002, 0.25, 0.0456], ["Dy", "4c", 0.1946, 0.25, 0.6247], ["Dy", "4c", 0.2966, 0.25, 0.1556], ["Dy", "8d", 0.0647, 0.5352, 0.3215], ["Co", "4c", 0.0103, 0.25, 0.4345], ["Sb", "8d", 0.1728, 0.0077, 0.9297]], "relaxed_in": "r²SCAN+rVV10", "starting_structure": "a calculated one from the Materials Project"}, "ground_state": {"method": "r²SCAN+rVV10", "program": "our DFT code", "energy_above_hull_meV_per_atom": 0, "magnetic_order_without_4f_moments": "antiferromagnetic", "kind_of_order_is_decided_in_this_method": false}, "notes_on_the_results": {"notes": ["The electrons settled in another state when they were calculated again.", "The remaining notes are on the crystal's structure and ground state.", "The magnetic order is undecided, since the lowest states are too close to rank with confidence.", "A further run with spin–orbit coupling ended with markedly other moments than the ground state's, which may or may not be the coupling's doing."]}, "run_times": {"this_calculation": ["Our DFT code, r²SCAN+rVV10 single point with electric field gradients, with its SCF unconverged (32 atoms, 120 k-points, spin-polarised): 31 min on 16 vCPUs (Intel Xeon).", "Our DFT code, r²SCAN+rVV10 single point with electric field gradients, 3 runs (32 atoms, spin-polarised): from 7.1 min (72 k-points) to 26 min (120 k-points) on 32 vCPUs (Intel Xeon), summing to 41 min.", "Our DFT code, r²SCAN+rVV10 single point with electric field gradients (32 atoms, 72 k-points, spin-polarised): 9.5 min on 16 vCPUs (AMD EPYC).", "Together these used 32 vCPU-hours."]}}